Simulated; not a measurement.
{"formula": "SrYAuTe2Se", "space_group": "Cmcm", "property": "electric field gradients and quadrupole couplings", "method": {"name": "r²SCAN+rVV10", "program": "dft", "known_error": "These runs use's own PAW data, which differ from the ground state's."}, "notes": ["The gradients are for atoms at rest. Vzz is the tensor's principal value of largest size. A coupling is the size of eQVzz/h, for the isotope's tabulated quadrupole moment Q (Stone, IAEA, INDC(NDS)-0833, 2021).", "Spin–orbit coupling is left out, which can move the gradients at and beside Au and Te. In our tests it moved some heavy elements' by next to nothing, and Bi's in Bi₂Se₃ by over half.", "The remaining notes are on the crystal's structure and ground state.", "Without spin–orbit coupling, a narrow gap in r²SCAN+rVV10 of a compound of Sb, Te, Hg or Tl can be too wide as well as too narrow.", "With spin–orbit coupling a gap in r²SCAN+rVV10 is usually too narrow, so it needn't be nearer the real one than the gap without."], "values": {"sites": {"Sr": {"Vzz_1e21_V_per_m2": -1.35, "asymmetry": 0.3, "isotope": "87Sr", "quadrupole_coupling_size_MHz": 9.99, "highest_NQR_line_MHz": 1.65}, "Y": {"Vzz_1e21_V_per_m2": -2.1, "asymmetry": 0.61}, "Au": {"Vzz_1e21_V_per_m2": -5.39, "asymmetry": 0.71, "Vzz_axis": "along c", "isotope": "197Au", "quadrupole_coupling_size_MHz": 71.3, "highest_NQR_line_MHz": 38.6}, "Te": {"Vzz_1e21_V_per_m2": 25.0, "asymmetry": 0.04}, "Se": {"Vzz_1e21_V_per_m2": -13.2, "asymmetry": 0.77}}}, "structure": {"cell": {"a": 4.325, "b": 14.495, "c": 10.779}, "sites": [["Sr", "4c", 0, 0.2606, 0.25], ["Y", "4a", 0, 0, 0], ["Au", "4c", 0, 0.5267, 0.25], ["Te", "8f", 0, 0.3523, 0.5553], ["Se", "4c", 0, 0.9185, 0.25]], "relaxed_in": "r²SCAN+rVV10", "starting_structure": "a calculated one from the Open Quantum Materials Database"}, "ground_state": {"method": "r²SCAN+rVV10", "program": "dft", "energy_above_hull_meV_per_atom": 63, "magnetic_order": "none"}, "notes_on_the_results": {"notes": ["By Löwdin's projections in the DFT code, Au's d orbitals hold 9.75 electrons, and dxy + dx²−y² − (dxz + dyz)/2 − dz² is +0.02, with z along the axis of Vzz. These counts move charge from anions to cations, so they compare only between sites with like neighbours, and to about 0.03 electron. A positive imbalance makes Vzz more positive, but uneven p orbitals, which aren't counted, often outweigh it.", "The gradient at Au is less sure than the known error says. Those of linear gold(I) were 11 to 38% too small, and those of square-planar gold(III) up to 1.9 mm/s off, most of all where the measured one is near zero."]}, "run_times": {"this_property": ["r²SCAN+rVV10 single point with electric field gradients (12 atoms, 120 k-points): 38 s on 4 vCPUs (Intel Xeon).", "r²SCAN+rVV10 single point (12 atoms, 120 k-points): 62 s on 4 vCPUs (Intel Xeon).", "Together these used 6.7 vCPU-minutes."]}}